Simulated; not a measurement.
{"formula": "Cs2BeTe2", "space_group": "Ibam", "property": "electric field gradients and quadrupole couplings", "method": {"name": "r²SCAN+rVV10", "program": "dft", "known_error": "In our tests on 74 crystals, 83 quadrupole couplings of various elements lay typically 10% from the measured ones, and within 25% four times in five, though small ones can be far off."}, "notes": ["The gradients are for atoms at rest. Vzz is the tensor's principal value of largest size. A coupling is the size of eQVzz/h, for the isotope's tabulated quadrupole moment Q (Stone, IAEA, INDC(NDS)-0833, 2021).", "Spin–orbit coupling is left out, which can move the gradients at and beside Te. In our tests it moved some heavy elements' by next to nothing, and Bi's in Bi₂Se₃ by over half.", "The remaining notes are on the crystal's structure and ground state.", "The gap in r²SCAN+rVV10 is typically 20 to 30% too narrow, by our tests."], "caution": "Some of these results are doubtful; see the notes after them.", "structure": {"cell": {"a": 7.704, "b": 14.941, "c": 6.798}, "sites": [["Cs", "8j", 0.169, 0.3541, 0], ["Be", "4a", 0, 0, 0.25], ["Te", "8j", 0.1644, 0.0919, 0]], "relaxed_in": "r²SCAN+rVV10", "starting_structure": "a calculated one, made by putting other elements into a structure from the Materials Project or the Crystallography Open Database and relaxing it with the learned potential PET-OMat"}, "values": {"sites": {"Cs": {"Vzz_1e21_V_per_m2": -4.64, "asymmetry": 0.66, "isotope": "133Cs", "quadrupole_coupling_size_MHz": 0.385, "highest_NQR_line_MHz": 0.079}, "Be": {"Vzz_1e21_V_per_m2": 0.05, "asymmetry": 0.93, "Vzz_axis": "along a", "isotope": "9Be", "quadrupole_coupling_size_MHz": 0.063, "highest_NQR_line_MHz": 0.036}, "Te": {"Vzz_1e21_V_per_m2": -16.2, "asymmetry": 0.39}}}, "ground_state": {"method": "r²SCAN+rVV10", "program": "dft", "energy_above_hull_meV_per_atom": 0, "magnetic_order": "none"}, "notes_on_the_results": {"notes": ["Where the asymmetry is near 1, Vzz's sign and axis say little.", "The remaining notes are on the crystal's structure and ground state.", "An estimate puts this formula's other structure higher. It rests on a stored DFT result in the DFT code's r²SCAN, shifted by a fit to the scale of the DFT code's r²SCAN+rVV10. Only the shift depends on a structure that a learned potential relaxed."]}, "run_times": {"this_property": ["r²SCAN+rVV10 single point with electric field gradients (10 atoms, 96 k-points): 42 s on 4 vCPUs (Intel Xeon)."]}}